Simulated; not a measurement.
{"formula": "Na2Li2IrO4", "space_group": "C2/m", "property": "refractive index and optical absorption", "method": {"name": "r²SCAN by independent particles, moved to HSE06's gap, without excitons, local fields, phonons or spin–orbit coupling", "program": "The DFT code (and the DFT code for the ground state's spin–orbit coupling)", "known_error": "We have no test on magnets, and in our tests on 54 other crystals with direct gaps over 1.2 eV, it missed the refractive index measured below the gap by 3% on average."}, "notes": ["Spin–orbit coupling, which is left out, may change the gap and this spectrum.", "The onsets share the error of HSE06's gap. In our one test on a magnet of a 4d or 5d metal HSE06's gap was about 2 eV wider than the measured one, and in 44 magnetic insulators of 3d metals it missed by 0.7 eV on average.", "Coordinates of k are in the reciprocal axes of the conventional cell.", "The remaining notes are on the crystal's structure and ground state.", "The ground state's two gaps alone don't show whether spin–orbit coupling has inverted the bands.", "The magnetic orders were compared without spin–orbit coupling, which is strong on Ir, and can change which is lowest.", "r²SCAN can choose the wrong magnetic order, or give one to a crystal that really has none."], "caution": "Some of these results are doubtful; see the notes after them.", "values": {"refractive_index_at_long_wavelengths": 2.2, "electronic_permittivity": 4.97, "refractive_index_at_589_nm": 1.55, "refractive_index_at_589_nm_by_polarisation": {"at 8° from b": 0.86, "at 8° from c": 1.83, "nearly perpendicular to the bc plane": 1.94}, "birefringence_at_long_wavelengths": 0.8, "birefringence_at_589_nm": 1.081, "abbe_number": null, "onset_of_direct_absorption_at_1_per_μm_eV": 1.6, "onset_above_band_gap_eV": 0.11, "onset_of_direct_absorption_at_10_per_μm_eV": 1.63, "direct_absorption_at_589_nm_per_μm": 26, "efficiency_of_an_ideal_solar_cell_0.5_μm_thick_by_direct_absorption_percent": 24.1}, "structure": {"cell": {"a": 10.469, "b": 3.194, "c": 7.629, "beta": 128.19}, "sites": [["Na", "4i", 0.1688, 0, 0.7859], ["Li", "4i", 0.3406, 0, 0.6259], ["Ir", "2a", 0, 0, 0], ["O", "4i", 0.221, 0, 0.307], ["O", "4i", 0.4384, 0, 0.1035]], "relaxed_in": "r²SCAN", "starting_structure": "a calculated one from the Alexandria database"}, "ground_state": {"method": "r²SCAN", "program": "The DFT code, and the DFT code for spin–orbit coupling, in r²SCAN's locally collinear form", "energy_above_hull_meV_per_atom": 30, "magnetic_order": "ferromagnetic", "kind_of_order_is_decided_in_this_method": false}, "notes_on_the_results": {"notes": ["Every transition is moved up by 1.37 eV, which makes the least direct gap 1.60 eV, as in HSE06. The band gap in HSE06 is 1.49 eV, and without phonons nothing is absorbed between the two.", "The transition across r²SCAN's least direct gap, at a point near k = (0.68, 0.27, −0.06), is weak: its Kane energy 2|p|²/m is 0.08 eV, as a mean over polarisations. No transition at that point up to 3.0 eV higher has a mean Kane energy of 1 eV. But absorption is strong just above that gap, so the transition across the least direct gap doesn't describe the edge.", "Some polarisation reaches 1 per μm at 1.60 eV, and at 1.76 eV all of them do, a spread of 0.16 eV. The first polarisation lies nearly perpendicular to the ac plane and the last at 23° from a, 89° apart.", "Up to 9 eV, the mean ε₂, smoothed by 0.1 eV, has 5 peaks, of which the lowest in energy and the most prominent are 6.6 at 1.8 eV, 3.1 at 4.1 eV, 3.6 at 6.4 eV and 4.8 at 8.2 eV.", "Light of 589 nm lies above the direct gap, so the index there is the real part of a complex one, which we haven't tested and which can change fast with the wavelength. The mean index doesn't rise from 656 nm to 486, where it is 2.26 and 1.61, so it has no Abbe number.", "The mean indices, the absorption, its onsets and the efficiency are from n and k averaged over the three principal polarisations, whose permittivities are the eigenvalues of the complex tensor. The electronic permittivity is the mean of those eigenvalues in the static limit, and so needn't be the mean index squared. At 589 nm the three polarisations have indices of 0.86, 1.87 and 1.92, and coefficients 4πk/λ of 67, 1.2 and 9.3 per μm. The principal polarisations aren't all linear here, so their indices differ from those of linear ones, which give the birefringence. The onsets that are given for single polarisations are for linear ones, which needn't be these. Where the polarisations differ much, a real film or powder can be far from their mean, depending on its grains' size and orientation. For the first polarisation, ε₁ is negative, and a flat face would reflect 74% of the light, so the coefficient says how fast light dies away inside the crystal, and not how much of a beam is absorbed. Strong transitions at lower photon energies push at least one polarisation's ε₁ near or below zero there. Local fields and those transitions' lifetimes would move and weaken that resonance, so the values at this wavelength are only rough.", "Sunlight (AM1.5G) offers 29.3 mA/cm² above the band gap of 1.49 eV, of which a film 500 nm thick on a mirror, with no reflection at its front, absorbs 22.1 by direct transitions. With only the radiative loss of a perfect absorber with that gap, a film's efficiency would be 24.1%. That is as uncertain as the absorption near the edge.", "The shift exceeds the gap that it corrects, so the strength of the absorption near the edge is uncertain. Where that absorption is strong, the index is uncertain too, even at long wavelengths. In a magnet one shift for all transitions is crude, and those within an ion's own shell, which colour many such crystals, are missing. Its magnetic order, with its orbitals, has less symmetry than the given structure, and so adds to any difference between polarisations. Domains, or warmth, would average that part out. If p, d or f levels of Ir form a band edge, spin–orbit coupling mixes them, which can brighten a weak or forbidden transition, though not one that parity forbids, and can shrink the spread between polarisations.", "HSE06 can hold up moments and open a false gap in a compound of a 4d or 5d metal that is really a metal, as many ruthenates and molybdates are.", "The remaining notes are on the crystal's structure and ground state.", "The magnetic order is undecided, since an order that lay near or below parallel spins in rougher runs has no final run on this structure.", "A distortion to a lower symmetry strains the crystal by up to 0.5% and shifts atoms by up to 0.02 Å, which is averaged out in the structure that is given.", "Without a U, the gap in r²SCAN of a compound with moments on an open d shell can be several times too narrow.", "Spin–orbit coupling takes the ground state's largest spin moment from 0.49 to 0.30 μB.", "The two runs' gaps are 0.38 eV with the coupling and 0.19 eV without it. The gap with the coupling is given as it stands, so its difference from the ground state's own gap includes the change of PAW data. The spins' common axis was held where it started, and another may be lower in energy.", "With spin–orbit coupling, Ir's spin density can point many ways within each atom, and r²SCAN has no unique form for that. The run with it takes the locally collinear form, which follows the spin's direction at each point. The gap and Ir's spin can depend strongly on that choice, and on the code. The projected form, which is the DFT code's default and takes only the spin along one axis, tends to give narrower gaps, and the multicollinear form wider ones. None is known to be the most accurate."]}, "run_times": {"this_property": ["HSE06 single point with band energies (9 atoms, 72 k-points, bands at 8 k-points, spin-polarised): 33 s on 16 vCPUs (Intel Xeon).", "r²SCAN single point with independent-particle optics (9 atoms, 432 k-points, 62 bands, k·p interpolation between the k-points, spin-polarised): 29 s on 16 vCPUs (Intel Xeon).", "r²SCAN single point with independent-particle optics (9 atoms, 432 k-points, 1 k-point for the optics, 16 empty bands, spin-polarised): 43 s on 16 vCPUs (Intel Xeon).", "Together these used 28 vCPU-minutes."]}}